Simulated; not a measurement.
{"material": "amorphous Sb₂₇S₇₃", "nominal_atomic_percent": {"S": 73.0, "Sb": 27.0}, "how_its_cells_were_made": "A learned potential (a NEP) cooled 6 melts of about 100 atoms (starting temperature 1200 K) at 0.7 to 2.1 K/ps, under 0.3 GPa, and another, PET-MAD, annealed them. VASP, in r²SCAN+rVV10 without spin, then relaxed each glass's atoms and volume at 0 K. The melts were cooled under a load, which was chosen to bring six trial glasses near their measured densities. So fast a quench leaves more disorder than a real glass has, and the composition may really crystallise or unmix.", "cell": "Number 3 of 5. One cell's values scatter about the glass's.", "atoms_in_the_cell": {"S": 71, "Sb": 26}, "structure": {"method": "A learned potential's quench, last relaxed in r²SCAN+rVV10 by our DFT code.", "cubic_cell_side_angstrom": 13.833, "positions_angstrom": {"S": [[12.53, 10.53, 4.73], [9.41, 0.5, 11.39], [2.99, 6.57, 12.71], [5.78, 0.25, 8.25], [4.46, 1.42, 3.44], [4.04, 9.94, 0.42], [9.73, 0.45, 2.75], [7.48, 1.04, 11.12], [2.82, 11.93, 5.28], [2.81, 6.13, 10.73], [0.64, 1.98, 7.15], [2.09, 13.02, 13.39], [4.82, 8.53, 4.56], [5.12, 8.78, 10.41], [5.02, 1.19, 13.53], [10.83, 9.67, 8.39], [3.84, 0.03, 9.12], [13.67, 10.69, 0.29], [1.83, 10.58, 6.5], [1.23, 3.37, 3.96], [3.34, 7.71, 5.72], [3.69, 4.3, 1.55], [4.65, 3.96, 8.63], [8.33, 5.14, 1.48], [9.03, 12.72, 5.7], [11.34, 8.46, 6.89], [6.32, 10.96, 2.75], [11.77, 1.79, 5.31], [7.16, 10.32, 13.1], [11.74, 9.71, 2.96], [6.87, 10.85, 8.21], [8.51, 8.35, 2.19], [10.73, 8.42, 13.14], [10.46, 2.12, 10.95], [0.29, 5.29, 0.88], [10.2, 6.79, 7.58], [13.67, 6.03, 7.47], [0.2, 13.57, 3.99], [1.93, 9.67, 11.48], [12.19, 13.61, 13.05], [7.1, 11.65, 10.07], [9.01, 1.61, 7.69], [7.95, 2.95, 4.54], [6.53, 7.12, 7.53], [1.8, 5.43, 7.67], [12.9, 5.15, 5.81], [9.81, 11.48, 0.6], [4.94, 7.39, 2.81], [3.46, 11.95, 9.43], [8.14, 4.59, 9.65], [13.52, 7.25, 11.13], [1.63, 8.84, 5.42], [11.15, 4.8, 13.07], [8.34, 8.13, 10.57], [11.27, 3.76, 2.76], [7.99, 3.17, 1.03], [13.15, 6.44, 4.2], [12.28, 12.49, 4.86], [5.29, 1.22, 6.55], [8.36, 9.23, 5.64], [11.99, 13.41, 8.29], [9.56, 5.74, 6.0], [6.06, 6.84, 13.63], [1.58, 12.16, 3.63], [0.72, 0.74, 10.61], [5.89, 13.21, 13.64], [4.85, 4.61, 5.28], [7.99, 6.26, 13.58], [2.21, 3.07, 12.66], [5.58, 4.01, 12.01], [13.33, 3.98, 10.14]], "Sb": [[11.75, 5.78, 1.46], [9.3, 10.57, 2.89], [2.99, 0.91, 11.9], [8.27, 8.8, 8.17], [2.49, 2.24, 2.16], [7.42, 7.04, 5.22], [12.1, 1.99, 7.79], [11.16, 6.7, 11.45], [0.11, 12.16, 12.08], [9.34, 10.0, 11.86], [6.4, 3.5, 6.87], [12.08, 12.24, 1.3], [1.58, 3.28, 8.99], [9.57, 13.09, 8.12], [7.93, 3.48, 11.76], [2.83, 8.39, 9.61], [5.81, 5.55, 10.06], [1.5, 5.61, 3.06], [5.08, 10.94, 11.48], [9.45, 1.22, 5.18], [0.95, 7.98, 13.07], [5.57, 3.6, 3.12], [4.44, 12.07, 1.55], [10.39, 2.18, 1.18], [13.65, 2.54, 12.09], [6.24, 8.95, 1.27]]}}, "density": {"method": "The volume that VASP's r²SCAN+rVV10 gave after the learned potential's quench.", "known_error": "It was about 4% under the measured density in 32 chalcogenide glasses and films.", "g_per_cm3": 3.41}, "thermal_conductivity": {"method": "Calculated by the harmonic theory of Allen and Feldman, in r²SCAN+rVV10 without spin, by our plane-wave PAW DFT code. That relaxed the cell's atoms again at its volume, to 0.003 eV/Å, and found its force constants by perturbation theory, at 300 eV and Γ. They were interpolated to 4×4×4 wavevectors. The long-ranged forces of the Born charges are left out in this cell, where the filled and empty levels at that k-point, which may be a defect's, lie within 0.5 eV, and the levels there are smeared by 0.05 eV. A mode's diffusivity sums its couplings to the others by the heat flux, and we gave that sum's delta function a Gaussian's standard deviation of 0.55 meV, which is four spacings of the lower half of the modes. The modes have Bose–Einstein statistics, and the structure is frozen at every temperature. Anharmonicity, the long free paths of sound waves, any electrons' heat and a film's interfaces are left out.", "known_error": "It usually reads low, and it failed its check on changes. For about 35 chalcogenide glasses and films at room temperature, it gave a median of about 0.75 of the measured value, and 0.6 to 1.15 for eight in ten. Most bulk selenides read about 0.7, as did Ge₂Sb₂Te₅, the best-measured film, while one laboratory's films and two Te-rich glasses mostly read high. It followed the changes among bulk Ge–Ga–Se glasses, but among like tellurides it did worse than assuming none. Other temperatures are unchecked, and many such glasses soften or crystallise below 600 K.", "at_300_k_w_per_m_k": 0.162, "along_x_y_and_z_at_300_k_w_per_m_k": [0.184, 0.149, 0.154], "by_temperature_w_per_m_k": {"100 K": 0.136, "150 K": 0.15, "200 K": 0.156, "250 K": 0.16, "300 K": 0.162, "400 K": 0.164, "500 K": 0.166, "600 K": 0.166}}, "notes_on_the_results": {"remarks": ["1 of the 6 melts showed Bragg peaks at first, and ended amorphous only when cooled again, faster.", "One melt gave no relaxation. The relaxation stalled."]}, "run_times": ["r²SCAN+rVV10 relaxation, perturbation theory and Allen–Feldman sums in our DFT code (97 atoms): 670 s on 16 vCPUs (AMD EPYC)."]}